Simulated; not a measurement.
{"formula": "KSbSe2", "space_group": "P-1", "property": "relaxed structure and ground state", "method": {"name": "MS2", "program": "VASP 6.6.1", "in_general": "The crystal is relaxed with density functional theory in VASP, a plane-wave PAW code, using MS2, a meta-GGA functional, with spin. DFT starts from a learned potential's guess (PET-MAD or PET-OMat) where that lies near the starting structure, and from the starting structure too where the guess goes far. A few collinear magnetic orders are tried wherever a moment survives, and the relaxation keeps the starting symmetry unless such an order lowers it. All this is at 0 K, for perfectly ordered crystals, without zero-point energy, spin–orbit coupling, a Hubbard U or long-range dispersion forces. VASP gives the energies, forces and stresses, and our own optimiser moves the atoms and the cell, with the stress corrected for the finite cutoff. In our tests, runs on one structure settled in states up to 0.17 eV per atom apart, and volumes were up to 8% too small."}, "structure": {"cell": {"a": 6.561, "b": 6.53, "c": 12.393, "alpha": 90.55, "beta": 97.92, "gamma": 90.44}, "sites": [["K", "2i", -0.021, 0.2568, 0.1196], ["K", "2i", 0.4756, 0.7457, 0.6163], ["Sb", "2i", 0.0352, 0.2126, 0.6217], ["Sb", "2i", 0.5321, 0.7857, 0.1175], ["Se", "2i", 0.0233, 0.1788, 0.3851], ["Se", "2i", 0.0715, 0.2369, 0.8555], ["Se", "2i", 0.5217, 0.8235, 0.8829], ["Se", "2i", 0.4318, 0.2393, 0.6482]], "relaxed_in": "MS2", "starting_structure": "a measured one from the Crystallography Open Database", "before_relaxation": {"space_group": "P-1", "cell": {"a": 6.445, "b": 6.45, "c": 12.481, "alpha": 99.25, "beta": 99.44, "gamma": 103.16}, "sites": [["K", "2i", 0.0637, 0.3241, 0.1536], ["K", "2i", 0.4159, 0.7264, 0.5868], ["Sb", "2i", 0.0792, 0.1955, 0.6512], ["Sb", "2i", 0.4912, 0.7759, 0.086], ["Se", "2i", 0.0631, 0.2142, 0.4057], ["Se", "2i", 0.1036, 0.2157, 0.8792], ["Se", "2i", 0.4758, 0.8173, 0.8646], ["Se", "2i", 0.4909, 0.2526, 0.6762]]}}, "values": {"volume_Å3_per_atom": 32.87, "density_g_per_cm3": 4.03, "formation_energy_eV_per_atom": -0.736, "band_gap_eV": 1.38, "least_direct_gap_eV": 1.44, "magnetic_order": "none"}, "measured": ["The calculation began from the structure of COD 7221206 (Zeitschrift für Naturforschung B 32, 1346, 1977)."], "notes_on_the_results": {"notes": ["Relaxed KSbSe₂: space group P-1, 16 atoms in the primitive cell, 32.87 Å³ per atom, 4.03 g/cm³", "Neighbours: K1 and K2 have 6 Se at 3.26 to 3.42 Å [KSe₆ octahedron, angles 71 to 107°]. Sb1 and Sb2 have 4 Se at 2.58 to 2.93 Å [SbSe₄, with angles of 85 to 177°]. Se1 and Se3 have 2 Sb (1 at 2.58 and 1 at 2.91 to 2.93 Å) (95° apart) and 3 K at 3.31 to 3.33 Å. Se2 and Se4 have 2 Sb at 2.58 to 2.89 Å (94° apart) and 3 K at 3.26 to 3.42 Å. The shortest Sb–Sb distance is 4.00 Å.", "DFT ends in this structure from a learned potential's guess, which lay near the starting structure.", "Formation energy: −0.736 eV per atom, from bcc K (space group Im-3m), rhombohedral Sb (space group R-3m) and trigonal Se (space group P3_121).", "Magnetism: no moments survive from a start with parallel spins.", "Band gap (MS2): 1.38 eV, indirect, from the zone-boundary point k = (0, 0.5, 0) to the zone-boundary point k = (−0.5, 0.5, 0.5). The least direct gap is 1.44 eV, at the zone-boundary point k = (−0.5, 0.5, 0.5). Here k is in the reciprocal axes of the conventional cell."]}, "run_times": {"this_calculation": ["VASP, MS2 single point (16 atoms, 12 k-points, spin-polarised, light settings): 6.2 min on 4 vCPUs (AMD EPYC).", "The learned potential PET-OMat, finite-difference Hessian to precondition DFT's relaxation, 3 runs (16 atoms): 8 to 16 s each on 4 vCPUs (AMD EPYC), summing to 38 s.", "VASP, MS2 relaxation, 3 runs (16 atoms): from 8.0 min (12 k-points, 7 steps) to 21 min (12 k-points, 23 steps) on 16 vCPUs, summing to 43 min.", "VASP, MS2 single point with band energies (16 atoms, 24 k-points, bands at 142 k-points): 16 min on 16 vCPUs (Intel Xeon).", "Together these used 16 vCPU-hours."]}}